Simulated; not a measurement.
{"material": "amorphous Hf₉₄Si₆ oxide", "family": "amorphous high-κ oxides", "design": {"base": "Hf", "second": "Si", "second_percent": 6, "third": null, "third_percent": 0, "fourth": null, "fourth_percent": 0, "nitrogen": 0}, "nominal_atomic_percent": {"Hf": 31.33, "O": 66.67, "Si": 2.0}, "method": "One cell of this glass, which learned potentials quenched from the melt and DFT then relaxed. One cell's values scatter about the glass's. Springs kept the hot anions from pairing. So fast a quench leaves more disorder than a real glass has, and the composition may really crystallise or unmix. VASP then calculated the cells in r²SCAN+rVV10 at one k-point, without spin. A cell counts as relaxed if no force is over 0.15 eV/Å. A learned potential proposes how the ions follow a strain or a field, and directions in which it slides are pinned. That can leave one cell's modulus a fifth too high. The moduli are Voigt's averages, an upper bound. Neighbours are counted within 1.32 times the cation's usual distance to its three nearest anions, and their means are over the cations. The mean bond length averages each kind of bond's median. The formation energy is from the elements' crystals and molecules, whose runs had their own cutoff and k-meshes, with no correction. The electrons' responses are plain r²SCAN's. The spectrum is of independent electrons on a finer mesh, with the empty bands raised by HSE06's shift. Tauc's line is fitted where α is 30,000 to 200,000 per cm, and no gap is given where it ends well below the cells' lowest transitions. The index is at 633 nm, from ε∞ in a finite field, with that spectrum's dispersion.", "check_against_measurements": {"summary": "Against measurements on dense films and bulk glasses of oxides and oxynitrides, this method's mean error, and its root-mean-square error in a change, were: density 1% low and 5% (45 cases); Young's modulus 18% low and 21% (29 cases); index 1% high and 3% (34 cases); dielectric constant κ 3% low and 37% (76 cases); Tauc gap 13% low and 23% (31 cases, and 1 with no value). Over amorphous materials of all sorts, they were 1% high and 2% for 50 bond lengths, and 1% high and 13% for 53 coordination numbers. No formation energy or thermal conductivity was compared.", "properties": {"density": {"bar": "met", "least_change_taken_as_resolved": "12%"}, "Young's modulus": {"bar": "missed, with an error in a change of 21% (23% among films), against a bar of 11% and 64% for predicting no change", "least_change_taken_as_resolved": "26%"}, "refractive index": {"bar": "missed, with an error in a change of 4.1% among films, against a bar of 3.5% and 19% for predicting no change", "least_change_taken_as_resolved": "7%"}, "dielectric constant κ": {"bar": "missed, with an error in a change of 37% (45% among films), against a bar of 15% and 90% for predicting no change", "least_change_taken_as_resolved": "57%"}, "Tauc gap": {"bar": "missed, with an error in a change of 23%, against a bar of 9% and 39% for predicting no change", "least_change_taken_as_resolved": "26%"}, "mean bond length": {"bar": "missed, with an error in a change of 2.7% among films, against a bar of 2% and 22% for predicting no change", "least_change_taken_as_resolved": "4%"}, "mean coordination number": {"bar": "missed, with an error in a change of 13% (15% among films), against a bar of 10% and 69% for predicting no change", "least_change_taken_as_resolved": "17%"}}}, "atoms_in_the_cell": {"Hf": 31, "O": 66, "Si": 2}, "density_g_per_cm3": 8.915, "youngs_modulus_gpa": 128.237, "mean_coordination": 6.121, "mean_bond_length_angstrom": 2.08, "formation_energy_ev_per_atom": -3.666, "static_dielectric_constant": 17.927, "refractive_index": 2.051, "tauc_gap_ev": 5.599, "bulk_modulus_gpa": 118.541, "shear_modulus_gpa": 48.586, "electronic_dielectric_constant": 4.09, "hse06_gap_between_levels_at_gamma_ev": 5.31, "failures": [], "structure_from_the_learned_potential": {"cubic_cell_side_angstrom": 10.778, "positions_angstrom": {"Hf": [[6.61, 7.465, 3.192], [8.621, 4.509, 9.067], [4.806, 8.856, 0.027], [4.478, 5.407, 0.255], [0.835, 10.403, 6.124], [0.378, 3.949, 7.356], [9.976, 9.205, 9.769], [9.466, 1.72, 4.718], [0.97, 7.56, 7.618], [5.95, 9.951, 7.269], [6.092, 2.484, 5.001], [1.906, 0.342, 1.038], [9.406, 6.31, 1.799], [7.268, 3.669, 2.019], [3.908, 0.195, 4.153], [0.281, 3.549, 2.029], [5.88, 1.751, 10.083], [4.059, 7.47, 5.799], [1.267, 5.147, 4.615], [3.18, 7.84, 2.77], [2.815, 10.369, 8.815], [5.404, 4.662, 7.522], [10.321, 9.446, 2.253], [3.045, 2.192, 6.417], [7.984, 7.278, 7.528], [6.709, 10.706, 2.075], [8.933, 8.848, 5.03], [8.499, 1.336, 7.912], [8.52, 4.895, 5.073], [2.855, 2.798, 9.931], [3.736, 3.116, 2.545]], "O": [[6.976, 1.863, 1.168], [9.995, 3.515, 5.599], [4.643, 4.152, 9.282], [9.167, 0.055, 9.189], [10.183, 0.926, 6.545], [4.907, 6.899, 3.938], [6.655, 0.583, 8.48], [7.207, 9.138, 3.991], [1.698, 9.274, 2.412], [0.864, 9.519, 8.522], [0.103, 10.413, 0.557], [7.755, 5.662, 3.186], [3.997, 5.702, 6.673], [2.062, 0.592, 4.895], [2.648, 8.509, 6.914], [8.233, 6.942, 5.5], [4.138, 1.356, 9.07], [1.438, 7.054, 9.53], [0.008, 8.552, 5.998], [7.523, 7.5, 1.36], [0.041, 4.859, 9.315], [4.763, 0.222, 6.102], [8.033, 3.037, 3.965], [8.584, 10.375, 1.989], [0.88, 5.807, 6.582], [1.847, 1.006, 9.915], [7.754, 8.335, 9.521], [4.954, 2.851, 6.778], [9.595, 7.824, 3.289], [5.727, 7.042, 10.33], [10.465, 1.992, 3.014], [3.627, 7.319, 0.86], [9.182, 4.121, 1.378], [9.723, 2.885, 8.343], [0.487, 5.649, 1.028], [5.763, 7.934, 6.731], [6.953, 5.734, 8.403], [4.385, 2.713, 0.586], [5.907, 0.794, 3.686], [7.944, 9.306, 6.799], [2.133, 0.651, 7.304], [7.691, 1.422, 5.936], [6.775, 4.338, 5.866], [2.481, 4.83, 10.387], [10.346, 5.197, 3.537], [3.37, 0.918, 2.349], [3.955, 2.325, 4.55], [1.905, 3.877, 3.22], [3.033, 9.779, 0.028], [5.344, 8.922, 2.082], [7.328, 2.932, 9.084], [10.071, 10.42, 4.311], [3.695, 9.031, 4.354], [1.686, 2.551, 0.979], [2.111, 3.197, 8.098], [5.641, 3.49, 3.242], [3.836, 5.025, 2.038], [9.803, 7.668, 8.306], [2.321, 6.754, 4.225], [8.528, 5.999, 10.502], [4.658, 9.4, 8.776], [1.723, 3.511, 5.752], [6.323, 4.789, 0.747], [9.073, 5.258, 7.244], [5.822, 10.635, 0.217], [10.013, 8.047, 0.757]], "Si": [[1.098, 5.677, 10.283], [7.351, 7.142, 10.551]]}}, "structure_relaxed_by_dft": {"cubic_cell_side_angstrom": 10.737, "positions_angstrom": {"Hf": [[6.617, 7.42, 3.214], [8.59, 4.484, 9.047], [4.783, 8.82, 10.736], [4.475, 5.382, 0.244], [0.841, 10.34, 6.105], [0.386, 3.914, 7.331], [9.934, 9.161, 9.743], [9.429, 1.701, 4.709], [0.942, 7.526, 7.581], [5.923, 9.928, 7.226], [6.066, 2.482, 4.983], [1.902, 0.348, 1.029], [9.373, 6.282, 1.794], [7.25, 3.65, 2.011], [3.886, 0.186, 4.117], [0.288, 3.533, 2.024], [5.873, 1.733, 10.065], [4.025, 7.449, 5.771], [1.265, 5.127, 4.61], [3.224, 7.757, 2.736], [2.793, 10.336, 8.774], [5.372, 4.658, 7.475], [10.313, 9.404, 2.258], [3.049, 2.17, 6.389], [7.931, 7.244, 7.497], [6.691, 10.631, 2.088], [8.892, 8.823, 5.011], [8.47, 1.319, 7.893], [8.494, 4.872, 5.057], [2.847, 2.793, 9.887], [3.724, 3.128, 2.539]], "O": [[6.948, 1.837, 1.178], [9.951, 3.487, 5.587], [4.625, 4.138, 9.229], [9.122, 0.064, 9.198], [10.138, 0.912, 6.532], [4.911, 6.859, 3.95], [6.622, 0.571, 8.456], [7.172, 9.149, 3.951], [1.715, 9.229, 2.406], [0.835, 9.494, 8.465], [0.107, 10.363, 0.558], [7.73, 5.611, 3.157], [3.935, 5.674, 6.637], [2.056, 0.59, 4.872], [2.602, 8.514, 6.86], [8.139, 6.926, 5.446], [4.121, 1.344, 9.048], [1.397, 7.066, 9.508], [10.719, 8.495, 5.974], [7.484, 7.467, 1.365], [0.049, 4.839, 9.282], [4.7, 0.249, 6.089], [8.005, 3.016, 3.953], [8.577, 10.349, 1.99], [0.854, 5.775, 6.562], [1.818, 1.015, 9.872], [7.715, 8.309, 9.491], [4.946, 2.842, 6.754], [9.529, 7.79, 3.284], [5.702, 7.003, 10.278], [10.444, 1.974, 3.01], [3.589, 7.289, 0.796], [9.158, 4.09, 1.349], [9.682, 2.878, 8.312], [0.498, 5.633, 1.044], [5.734, 7.895, 6.717], [6.922, 5.703, 8.386], [4.385, 2.769, 0.581], [5.884, 0.794, 3.675], [7.908, 9.288, 6.774], [2.099, 0.665, 7.281], [7.647, 1.406, 5.921], [6.735, 4.342, 5.834], [2.481, 4.829, 10.338], [10.3, 5.167, 3.533], [3.389, 0.932, 2.313], [3.939, 2.322, 4.519], [1.911, 3.886, 3.199], [3.021, 9.75, 0.019], [5.299, 8.839, 2.08], [7.306, 2.9, 9.068], [10.056, 10.371, 4.302], [3.694, 8.983, 4.328], [1.7, 2.555, 0.978], [2.128, 3.191, 8.057], [5.625, 3.497, 3.226], [3.847, 5.067, 2.056], [9.749, 7.641, 8.268], [2.332, 6.724, 4.226], [8.525, 5.991, 10.458], [4.636, 9.352, 8.722], [1.708, 3.476, 5.716], [6.339, 4.771, 0.711], [9.022, 5.246, 7.201], [5.806, 10.574, 0.227], [9.975, 8.011, 0.767]], "Si": [[1.095, 5.671, 10.252], [7.322, 7.101, 10.514]]}}, "run_times": ["melt and quench on the learned potential PET-MAD-S 1.6 (with VASP's single points, to correct its pressure), 6 runs (99 atoms): 3,833 to 8,367 s each on 4 vCPUs (AMD EPYC, Intel Xeon).", "r²SCAN+rVV10 relaxation in VASP, 6 runs (99 atoms): 247 to 392 s each on 16 vCPUs (AMD EPYC, Intel Xeon).", "r²SCAN response to a field in VASP, 4 runs (99 atoms): 1,211 to 1,835 s each on 16 vCPUs (AMD EPYC).", "r²SCAN+rVV10 force constants in VASP, 4 runs (99 atoms): 542 to 768 s each on 16 vCPUs (AMD EPYC).", "r²SCAN+rVV10 elastic constants in VASP, 6 runs (99 atoms): 840 to 1,794 s each on 16 vCPUs (AMD EPYC, Intel Xeon).", "HSE06 levels in VASP, 4 runs (99 atoms): 193 to 329 s each on 16 vCPUs (AMD EPYC).", "r²SCAN optical spectrum in VASP, 4 runs (99 atoms): 517 to 1,140 s each on 16 vCPUs (AMD EPYC)."]}